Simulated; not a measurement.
{"material": "amorphous Y₂O₃ on GaN", "family": "amorphous insulators on GaN and silicon carbide", "design": {"channel": "GaN", "host": "Y", "guest": null, "share": 0.1, "nitrogen": 0}, "what": "one cell of amorphous Y₂O₃", "formula": "Y40O60", "method": "Quenched from the melt with the learned potential PET-MAD, which also gave the vibrations, and relaxed with its cell in r²SCAN (our DFT code). The gap with vibrations is from one snapshot, so its difference from the gap at rest is noisy. A gap is at Γ. It passes over one filled level for every 20 anions, and up to as many empty ones that are spread over fewer than ten atoms. The optical permittivity is from r²SCAN in VASP.", "check_against_measurements": {"summary": "Barriers for holes were compared with 18 photoemission values from three groups, mostly of simple oxides on GaN. A change of insulator within one group's values was 0.63 eV off, against 1.03 eV for predicting no change, but among the metal oxides alone it was hardly better than predicting no change. Barriers for electrons failed the same check (1.6 eV off, no better than no change), and oxynitrides, the interface's own dipole and the other properties are unchecked.", "properties": {"barrier for holes": {"bar": "missed, with an error in a change of 0.63 eV, where 0.5 was allowed and predicting no change gives 1.03", "least_change_taken_as_resolved": "0.65 eV"}}, "failed": {"barrier for electrons": "an error in a change of 1.63 eV, against a bar of 0.50 and 1.60 for predicting no change"}}, "caveats": ["The hybrid's gaps of these glasses can miss those of real films by about 2 eV either way. Silica's is 9.9 eV against a measured 8.9 (Afanas'ev and Stesmans, 2000), and MgO's barriers on GaN are 2.3 eV for holes and 0.1 for electrons, against a measured 1.2 and 2.8 (Supardan and colleagues, 2019)."], "caution": "Some of these results are doubtful; see the notes after them.", "quench_ps": 13.8, "partly_crystallised": true, "density_g_cm3": 4.906, "optical_permittivity_zz": 3.801, "gap_ev": {"r2scan": 3.623, "hse06": 4.611, "dielectric_dependent_pbe0": 5.457, "dielectric_dependent_pbe0_with_vibrations": 5.315}, "cations": {"Y": {"anions_around": 6.025, "median_bond_angstrom": 2.285}}, "largest_force_left_ev_angstrom": 0.164, "structure_from_learned_potential": {"lattice_angstrom": [[11.454, 0.0, 0.0], [0.0, 11.454, 0.0], [0.0, 0.0, 11.454]], "sites_fractional": [["O", 0.4927, 0.0596, 0.98], ["Y", 0.476, 0.4027, 0.3103], ["O", 0.6843, 0.3584, 0.2204], ["O", 0.2989, 0.629, 0.9209], ["Y", 0.1641, 0.9581, 0.6047], ["Y", 0.3161, 0.2954, 0.6273], ["O", 0.3552, 0.7095, 0.5967], ["Y", 0.6005, 0.2211, 0.0867], ["O", 0.5293, 0.0427, 0.443], ["O", 0.8588, 0.4231, 0.4565], ["Y", 0.0066, 0.3663, 0.5961], ["O", 0.3737, 0.5132, 0.4312], ["Y", 0.3355, 0.066, 0.8402], ["O", 0.9284, 0.2072, 0.9578], ["O", 0.2051, 0.1476, 0.9632], ["Y", 0.8762, 0.0636, 0.0848], ["Y", 0.7339, 0.8084, 0.094], ["Y", 0.7339, 0.8524, 0.5906], ["O", 0.3049, 0.9102, 0.7232], ["Y", 0.5726, 0.1875, 0.5637], ["O", 0.5656, 0.8403, 0.7413], ["O", 0.0144, 0.5557, 0.5556], ["Y", 0.5297, 0.3911, 0.8422], ["Y", 0.176, 0.0219, 0.1066], ["O", 0.3027, 0.7054, 0.155], ["O", 0.1294, 0.642, 0.3471], ["O", 0.9901, 0.9861, 0.7057], ["O", 0.0646, 0.6005, 0.0489], ["O", 0.1801, 0.3952, 0.0341], ["Y", 0.45, 0.5832, 0.0664], ["Y", 0.3227, 0.2799, 0.0709], ["O", 0.7299, 0.1758, 0.4569], ["Y", 0.2117, 0.5722, 0.5201], ["O", 0.3009, 0.9657, 0.4669], ["O", 0.0968, 0.8675, 0.198], ["O", 0.3281, 0.9582, 0.2187], ["O", 0.4136, 0.2543, 0.4596], ["O", 0.8299, 0.9523, 0.4519], ["O", 0.0902, 0.8668, 0.456], ["Y", 0.6603, 0.6739, 0.8421], ["Y", 0.8104, 0.5723, 0.5932], ["Y", 0.6248, 0.0296, 0.832], ["Y", 0.9477, 0.5825, 0.8932], ["O", 0.5964, 0.8592, 0.2205], ["O", 0.594, 0.8217, 0.4744], ["O", 0.8093, 0.7359, 0.7159], ["Y", 0.1637, 0.7585, 0.0053], ["O", 0.6186, 0.5334, 0.9693], ["Y", 0.7264, 0.5112, 0.1188], ["Y", 0.6815, 0.9983, 0.3328], ["O", 0.8629, 0.4368, 0.005], ["O", 0.9789, 0.2103, 0.4606], ["O", 0.5605, 0.5703, 0.223], ["O", 0.4858, 0.3666, 0.026], ["O", 0.0211, 0.9773, 0.9705], ["O", 0.5129, 0.355, 0.65], ["O", 0.504, 0.5845, 0.7732], ["Y", 0.9167, 0.8634, 0.843], ["Y", 0.4517, 0.9115, 0.5746], ["O", 0.8381, 0.9186, 0.2056], ["O", 0.288, 0.9106, 0.9741], ["O", 0.054, 0.7378, 0.8489], ["Y", 0.8251, 0.3256, 0.8441], ["O", 0.659, 0.2361, 0.8835], ["O", 0.7633, 0.9555, 0.9542], ["Y", 0.8758, 0.0979, 0.5744], ["O", 0.2813, 0.4804, 0.6726], ["Y", 0.0522, 0.1295, 0.8323], ["Y", 0.9489, 0.5634, 0.3628], ["O", 0.0336, 0.4246, 0.254], ["Y", 0.2185, 0.4633, 0.8534], ["O", 0.8033, 0.655, 0.2249], ["O", 0.3454, 0.3148, 0.8391], ["O", 0.4774, 0.0874, 0.702], ["Y", 0.3854, 0.7426, 0.7878], ["O", 0.7256, 0.1257, 0.1946], ["O", 0.5438, 0.7581, 0.9895], ["Y", 0.4478, 0.8944, 0.0863], ["O", 0.2236, 0.1756, 0.2244], ["Y", 0.1079, 0.2673, 0.3397], ["O", 0.0356, 0.4267, 0.8024], ["O", 0.4628, 0.2179, 0.2127], ["O", 0.7804, 0.4977, 0.7672], ["O", 0.6409, 0.5655, 0.5014], ["O", 0.7208, 0.0328, 0.668], ["Y", 0.9437, 0.8426, 0.3439], ["Y", 0.377, 0.1028, 0.3418], ["Y", 0.4768, 0.5432, 0.5889], ["Y", 0.6481, 0.6858, 0.353], ["O", 0.344, 0.4442, 0.188], ["Y", 0.8191, 0.2709, 0.3282], ["O", 0.8165, 0.7086, 0.956], ["O", 0.9673, 0.1974, 0.2042], ["O", 0.8342, 0.7099, 0.45], ["O", 0.201, 0.1389, 0.6976], ["Y", 0.0072, 0.3399, 0.0743], ["Y", 0.1864, 0.5452, 0.1863], ["O", 0.9204, 0.2301, 0.7087], ["Y", 0.2315, 0.8231, 0.3227], ["O", 0.17, 0.3585, 0.5011]]}, "structure_after_r2scan": {"lattice_angstrom": [[11.802, -0.004, -0.098], [-0.004, 11.774, -0.136], [-0.098, -0.136, 11.002]], "sites_fractional": [["O", 0.527, 0.0254, 0.9771], ["Y", 0.4685, 0.4134, 0.2989], ["O", 0.6633, 0.3555, 0.2123], ["O", 0.2842, 0.6434, 0.9165], ["Y", 0.2073, 0.9953, 0.6152], ["Y", 0.3051, 0.3287, 0.6173], ["O", 0.3677, 0.7568, 0.5571], ["Y", 0.5991, 0.1994, 0.0872], ["O", 0.5384, 0.0601, 0.4248], ["O", 0.8225, 0.4122, 0.4559], ["Y", 0.9704, 0.3637, 0.5982], ["O", 0.3112, 0.5172, 0.3994], ["Y", 0.3988, 0.0983, 0.8328], ["O", 0.955, 0.2277, 0.9704], ["O", 0.2611, 0.1289, 0.9597], ["Y", 0.8742, 0.0918, 0.0829], ["Y", 0.7761, 0.8094, 0.1107], ["Y", 0.7571, 0.8102, 0.6035], ["O", 0.3495, 0.9382, 0.7307], ["Y", 0.57, 0.2053, 0.551], ["O", 0.6009, 0.8416, 0.7373], ["O", 0.9824, 0.5463, 0.555], ["Y", 0.5202, 0.4084, 0.817], ["Y", 0.1969, 0.0154, 0.1013], ["O", 0.3006, 0.7028, 0.1853], ["O", 0.0811, 0.6706, 0.3568], ["O", 0.0503, 0.0171, 0.7198], ["O", 0.0963, 0.5621, 0.0498], ["O", 0.1531, 0.3362, 0.9746], ["Y", 0.4262, 0.604, 0.0627], ["Y", 0.3282, 0.2956, 0.0294], ["O", 0.7402, 0.1518, 0.4875], ["Y", 0.1547, 0.5573, 0.5151], ["O", 0.3291, 0.9864, 0.4684], ["O", 0.1227, 0.865, 0.1986], ["O", 0.3477, 0.9587, 0.2206], ["O", 0.4058, 0.272, 0.4426], ["O", 0.8514, 0.9203, 0.4701], ["O", 0.1167, 0.9081, 0.4623], ["Y", 0.633, 0.6813, 0.8479], ["Y", 0.7197, 0.5159, 0.5835], ["Y", 0.6696, 0.0051, 0.8388], ["Y", 0.9089, 0.5949, 0.8711], ["O", 0.6221, 0.8481, 0.2099], ["O", 0.6201, 0.8391, 0.4714], ["O", 0.781, 0.6535, 0.726], ["Y", 0.1627, 0.7459, 0.031], ["O", 0.5738, 0.5229, 0.9673], ["Y", 0.7055, 0.5148, 0.1057], ["Y", 0.7001, 0.986, 0.3553], ["O", 0.848, 0.4448, 0.9959], ["O", 0.9653, 0.2067, 0.4635], ["O", 0.5475, 0.5761, 0.2119], ["O", 0.4927, 0.2546, 0.9308], ["O", 0.0381, 0.021, 0.9854], ["O", 0.4877, 0.3689, 0.6296], ["O", 0.496, 0.6029, 0.7448], ["Y", 0.9548, 0.9135, 0.8489], ["Y", 0.4809, 0.9231, 0.5717], ["O", 0.8722, 0.9326, 0.2167], ["O", 0.2903, 0.8762, 0.9792], ["O", 0.0184, 0.7467, 0.8898], ["Y", 0.8237, 0.3009, 0.856], ["O", 0.7331, 0.1639, 0.9455], ["O", 0.8, 0.9317, 0.9662], ["Y", 0.9015, 0.0763, 0.5864], ["O", 0.261, 0.5234, 0.6657], ["Y", 0.0931, 0.1707, 0.8586], ["Y", 0.9145, 0.5636, 0.3711], ["O", 0.051, 0.439, 0.277], ["Y", 0.1862, 0.4896, 0.8588], ["O", 0.7947, 0.6472, 0.2321], ["O", 0.3327, 0.3794, 0.838], ["O", 0.5443, 0.0871, 0.6957], ["Y", 0.3745, 0.7688, 0.8092], ["O", 0.7225, 0.1169, 0.2133], ["O", 0.4988, 0.7547, 0.9644], ["Y", 0.4639, 0.8938, 0.0887], ["O", 0.2052, 0.1565, 0.2423], ["Y", 0.089, 0.2631, 0.341], ["O", 0.0052, 0.4496, 0.7911], ["O", 0.4449, 0.2401, 0.1897], ["O", 0.7076, 0.3999, 0.7389], ["O", 0.5727, 0.5408, 0.4578], ["O", 0.8144, 0.9617, 0.7183], ["Y", 0.9879, 0.8495, 0.344], ["Y", 0.3778, 0.1191, 0.3312], ["Y", 0.4221, 0.5811, 0.5648], ["Y", 0.6371, 0.6883, 0.3457], ["O", 0.3422, 0.4543, 0.1455], ["Y", 0.7983, 0.2587, 0.3347], ["O", 0.7688, 0.6651, 0.9836], ["O", 0.9411, 0.239, 0.2112], ["O", 0.7822, 0.6625, 0.4741], ["O", 0.2558, 0.1663, 0.6967], ["Y", 0.0048, 0.38, 0.0781], ["Y", 0.199, 0.5508, 0.2314], ["O", 0.9304, 0.2221, 0.7188], ["Y", 0.26, 0.8411, 0.3453], ["O", 0.1406, 0.3624, 0.5181]]}, "notes_on_the_results": {"known_limit": "Against 12 measured cases on GaN and SiC, ten of this method's conduction edges were within about 0.8 eV, as often high as low. MgO's was about 3 eV too low, and that of an oxide of Al and Ti 1.5 eV too high. So a change in the barrier for electrons between insulators was no better than predicting none. "}, "run_times": ["r²SCAN and HSE06 on the channel's crystal in our DFT code (4 atoms): 11 s on 16 vCPUs (Intel Xeon).", "melt, quench and vibrations of the glass with PET-MAD, 6 runs (100 atoms): 794 to 1,457 s each on 4 vCPUs (AMD EPYC, Intel Xeon).", "r²SCAN relaxation of the glass in our DFT code, 6 runs (100 atoms): 71 to 793 s each on 16 vCPUs (AMD EPYC, Intel Xeon).", "levels of the glass in our DFT code, once with HSE06 and twice with dielectric-dependent PBE0, 6 runs (100 atoms): 268 to 374 s each on 16 vCPUs (AMD EPYC, Intel Xeon).", "melt and quench of the insulator on the channel with PET-MAD, 10 runs (282 atoms): 665 to 1,709 s each on 16 vCPUs (AMD EPYC, Intel Xeon).", "r²SCAN relaxation of the stack in our DFT code, 10 runs (372 atoms): 448 to 939 s each on 16 vCPUs (AMD EPYC, Intel Xeon)."]}